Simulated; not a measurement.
{"formula": "Li2MnBr6", "space_group": "P-31m", "property": "magnetic ground state among collinear orders", "method": {"name": "r²SCAN+U+rVV10 (U = 1.7 eV on Mn)", "program": "dft", "known_error": "On oxides and halides with a U in our tests, it told rightly whether a magnet has a net moment or is an antiferromagnet in 158 of 184, missed measured ordered moments by 0.3 μB on average, and gave an order to 10 of 11 that really have none. Its competing phases and elements may have used any of our builds. Put on one zero, their energies agreed within 0.13 meV per atom in nine of ten, but about one magnetic run in fifty ended in another state."}, "notes": ["The moments are spins alone, and a site's is that within a sphere whose radius is about 0.4 of its atom's shortest bond.", "Another structure of this formula, one from our own calculations in space group R-3, lies 7 meV per atom below the crystal.", "In our tests on five chlorides and bromides, the gap in r²SCAN with a U was up to 1.5 eV too narrow."], "caution": "Some of these results are doubtful; see the notes after them.", "values": {"magnetic_order": "ferromagnetic", "kind_of_order_is_decided_in_this_method": true, "net_moment_μB_per_formula_unit": 3.0, "magnetisation_T": 0.15, "site_moments_μB": {"Mn": 3.56, "Br": -0.09}, "list_of_orders": [{"order": "parallel spins", "energy_meV_per_magnetic_atom": 0}, {"order": "spins opposed in all of the Mn–Mn pairs at 6.21 Å and none at 6.48 Å", "energy_meV_per_magnetic_atom": 2.5}, {"order": "spins opposed in none of the Mn–Mn pairs at 6.21 Å and 1/3 at 6.48 Å", "energy_meV_per_magnetic_atom": 3.4}, {"order": "spins opposed in none of the Mn–Mn pairs at 6.21 Å and 2/3 at 6.48 Å", "energy_meV_per_magnetic_atom": 7.1}]}, "structure": {"cell": {"a": 6.477, "c": 6.21}, "sites": [["Li", "2c", "1/3", "2/3", 0], ["Mn", "1a", 0, 0, 0], ["Br", "6k", 0.3111, 0, 0.2337]], "relaxed_in": "r²SCAN+U+rVV10 (U = 1.7 eV on Mn)", "starting_structure": "a guess, made by putting other elements into another crystal's structure, and relaxing or resizing it with learned potentials"}, "ground_state": {"method": "r²SCAN+U+rVV10", "program": "dft", "energy_above_hull_meV_per_atom": 66}, "notes_on_the_results": {"notes": ["By their coarse meshes of k-points, the list's energies can be several meV off.", "This is the lowest state found from nine collinear starts. The list's distances and energies, per Mn, are from rougher runs with fewer k-points, on the structure relaxed from parallel spins. With the full k-points, and relaxed only where that promised a gain, the best other state lies 2.5 meV per Mn higher. The list leaves out further states, from +7.7 up."]}}